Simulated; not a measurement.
{"material": "amorphous SiO₂/largely crystalline HfO₂ with an oxide layer of 75% V and 25% Mg", "family": "dipole layers between amorphous silica and largely crystalline hafnia", "design": {"dopant": "Mg", "codopant": "V", "share": 75}, "added_cations_1e14_per_cm2": {"Mg": 1.81, "V": 5.44}, "method": "Learned potentials made this structure. NEP89 quenched the two films, and PET-MAD relaxed them, and then, with every mass set to 25 u, melted the middle of the stack at 5000 K, held it at 3200 K for 4.5 ps, cooled it to 1400 K in 9 ps and then to 100 K, and relaxed it. r²SCAN at 500 eV (PAW, Γ point, dipole correction) then relaxed it for up to 12 steps, towards 0.12 eV/Å. Atoms tagged 0 stayed where the potentials put them, and those tagged 2 moved as one body. The undoped stacks' and crystalline oxides' values were calculated beforehand in the DFT code, with the same PAW files. A threshold shift is the vacuum step of a blank, which is the same stack with a layer of HfO₂, less this stack's.", "check_against_measurements": "This method missed its check: for six elements, differences between mean shifts were 0.32 V off, where 0.25 was allowed and predicting no change gives 0.44. That supports a large change's direction, and not its size. The other quantities are unchecked. No measured shift was compared for V.", "limits": "There is no silicon channel, gate metal or fixed charge, and the layer was put at the interface by hand. The potentials have no explicit long-range electrostatics. PET-MAD's energies favour large dipoles more than r²SCAN's do, so it probably exaggerates differences between layers. The slab's free faces can set its gap. The melt's height is fixed by an assumed volume for each oxide, which the added thickness mostly repeats.", "note": "This is one small glass. Its step scatters from glass to glass by 0.6 to 1.2 V, depending on the layer, so only the mean of many is a prediction. A state's shares are as the DFT code divides it among the atoms, and another division would give other shares.", "zero_of_the_shifts": "The blank only adds HfO₂ to HfO₂, which should shift nothing, yet its vacuum step lies 0.26 ± 0.05 V from that of the stack with no layer, for an unknown cause. So the zero of these shifts is unsure by about that much, and those from the blank were mostly more negative than the measured ones. This layer's mean shift is negative from the blank and positive from the stack with no layer, so the calculation doesn't show which way it moves a threshold.", "threshold_shift_of_all_cells_V": {"mean": -0.154, "standard_error": 0.07, "cells": 122, "mean_from_the_stack_with_no_layer": 0.121}, "left_out_of_the_mean_because": "the gap was under 0.2 eV", "r2SCAN": {"vacuum_step_hafnia_less_silica_eV": -3.725, "slab_gap_eV": 0.094, "highest_filled_state_shares": {"Si": 0.05, "O": 0.85, "Hf": 0.0, "V": 0.1, "Mg": 0.0}, "lowest_empty_state_shares": {"Si": 0.02, "O": 0.36, "Hf": 0.01, "V": 0.61, "Mg": 0.0}, "threshold_shift_V": 1.42, "largest_force_left_eV_per_angstrom": 0.096, "dopants": {"Mg": {"effective_coordination_number": 4.86, "oxygen_bond_angstrom": 2.038, "share_of_its_oxygens_on_Si": 0.0, "share_of_its_oxygens_on_Hf": 0.89}, "V": {"effective_coordination_number": 3.86, "oxygen_bond_angstrom": 1.731, "share_of_its_oxygens_on_Si": 0.21, "share_of_its_oxygens_on_Hf": 0.67}}, "Si_O_Si_bridges": 44, "oxygens_on_one_Si": 8, "O_O_bonds": 0}, "structure_from_the_learned_potentials": {"cell_angstrom": [10.5, 10.5, 30.0], "elements": "Si O Si Si Si O O Si O O Si O O O O O Si O Si O O O O Si O Si Si O O O O Si O O O Si Si Si O O O Si Si Si Si O Si O O O O O O Si O O Si O O O O O O O O O Si O O Si O O Hf Hf O O O O Hf O Hf O O O O O O O Hf O O O O Hf Hf O O O Hf Hf O O Hf Hf O O O Hf O O O O O O O Hf Hf O Hf O O O O O O O O Hf O Hf O Hf Hf O O Hf O Hf O Hf O Hf Hf O O V O O V V O O O V Mg O O Mg O O O V O O V O O O O", "tags": "0001010000011000011101010110001101000011101101101010110000110100111010112122212111221112112122221221222122112211222122111122111212112112212211111111111111111111111111111", "positions_angstrom": [[4.517, 4.554, 6.434], [3.075, 4.313, 7.127], [4.161, 9.939, 6.451], [7.554, 9.162, 12.639], [8.043, 7.101, 6.516], [4.512, 0.474, 10.38], [4.951, 3.144, 5.777], [3.866, 0.668, 8.932], [1.1, 3.578, 8.794], [8.564, 9.489, 8.882], [5.426, 1.963, 6.794], [0.18, 10.078, 10.715], [6.8, 1.849, 16.684], [9.339, 2.092, 8.522], [1.422, 2.11, 6.686], [8.844, 5.83, 5.92], [1.598, 0.598, 7.267], [6.974, 9.921, 13.945], [5.853, 4.741, 12.787], [8.334, 10.119, 11.578], [9.036, 8.365, 6.578], [5.483, 6.267, 12.421], [6.899, 2.22, 7.36], [7.831, 4.528, 10.785], [2.257, 0.732, 8.745], [5.338, 7.429, 11.26], [9.221, 9.4, 10.399], [7.51, 6.721, 8.014], [4.508, 1.939, 8.148], [8.569, 0.456, 6.625], [6.985, 4.916, 9.535], [4.003, 10.1, 11.639], [5.689, 4.797, 7.54], [5.493, 2.584, 18.876], [2.621, 10.382, 6.231], [6.006, 6.187, 8.313], [9.541, 4.578, 6.635], [8.461, 1.982, 7.14], [6.514, 8.471, 11.634], [8.256, 5.747, 11.802], [2.495, 0.124, 11.764], [9.264, 9.726, 7.415], [2.922, 4.525, 13.481], [1.398, 7.086, 13.298], [1.624, 3.633, 7.241], [6.448, 1.968, 14.131], [1.041, 10.077, 12.096], [5.227, 0.574, 5.979], [6.727, 4.712, 14.278], [0.638, 4.596, 6.376], [5.405, 6.755, 9.837], [5.017, 7.252, 7.592], [4.777, 0.188, 12.917], [5.739, 0.448, 14.155], [9.304, 4.631, 8.269], [4.519, 5.859, 5.442], [5.155, 7.275, 5.965], [0.322, 10.137, 7.46], [4.901, 0.363, 15.531], [4.061, 8.471, 11.482], [6.736, 7.377, 5.582], [1.633, 7.357, 14.896], [4.384, 8.617, 5.544], [4.37, 9.854, 8.09], [9.279, 3.685, 10.596], [0.206, 3.113, 15.013], [9.209, 6.967, 12.128], [8.979, 3.137, 6.119], [0.19, 5.369, 20.806], [10.008, 3.449, 9.154], [4.417, 4.055, 13.076], [6.746, 3.808, 11.834], [3.662, 2.898, 23.037], [7.327, 8.941, 19.068], [8.905, 1.487, 22.552], [3.664, 1.525, 24.512], [1.915, 4.015, 22.735], [3.671, 10.412, 20.788], [0.163, 2.901, 23.033], [7.165, 2.599, 20.864], [4.697, 1.517, 17.141], [9.135, 6.143, 15.506], [5.411, 1.487, 22.551], [3.66, 6.785, 24.482], [7.452, 4.293, 16.741], [0.028, 7.914, 20.907], [5.484, 7.942, 18.877], [1.917, 9.272, 22.723], [5.461, 6.449, 20.412], [1.934, 10.234, 18.888], [7.163, 4.346, 24.556], [0.324, 3.101, 17.967], [3.659, 4.343, 24.558], [0.166, 8.155, 23.004], [5.411, 5.493, 24.121], [8.911, 4.012, 22.741], [5.454, 5.228, 18.605], [3.668, 9.581, 24.542], [8.916, 0.231, 24.129], [0.229, 8.991, 19.199], [5.41, 4.013, 22.745], [0.165, 4.346, 24.55], [7.165, 8.152, 23.008], [2.053, 6.222, 20.551], [0.162, 6.785, 24.475], [5.408, 6.74, 22.529], [3.562, 2.465, 20.757], [8.951, 6.407, 20.465], [5.42, 9.27, 22.726], [1.915, 6.745, 22.525], [0.488, 0.658, 13.224], [3.116, 2.71, 17.633], [7.16, 1.527, 24.513], [0.167, 9.583, 24.542], [0.165, 1.526, 24.502], [8.834, 1.172, 20.403], [3.667, 8.153, 23.005], [7.16, 6.786, 24.484], [5.328, 1.227, 20.421], [1.896, 7.64, 19.173], [1.878, 4.51, 19.316], [7.201, 9.854, 17.25], [8.907, 6.742, 22.526], [7.169, 9.582, 24.547], [9.11, 4.752, 19.074], [8.374, 2.153, 18.673], [0.16, 0.117, 20.675], [1.914, 5.493, 24.114], [9.303, 0.774, 16.17], [7.16, 2.899, 23.038], [0.132, 2.651, 20.673], [3.566, 8.967, 19.168], [8.912, 5.493, 24.116], [4.982, 3.322, 15.892], [7.186, 7.817, 20.87], [5.418, 0.231, 24.13], [1.918, 1.489, 22.55], [7.142, 3.889, 19.012], [8.915, 9.27, 22.724], [1.918, 0.231, 24.127], [1.381, 5.67, 17.02], [2.011, 1.012, 20.508], [1.708, 3.625, 16.455], [3.759, 7.814, 20.856], [3.835, 5.286, 20.671], [8.228, 0.756, 17.316], [7.162, 5.283, 20.524], [9.09, 10.282, 18.797], [0.206, 3.941, 19.423], [6.519, 3.123, 15.446], [0.032, 6.366, 12.835], [1.932, 3.294, 12.96], [2.773, 4.596, 15.084], [1.726, 7.297, 16.63], [5.079, 6.74, 17.301], [8.532, 7.993, 13.208], [8.922, 7.712, 18.904], [3.835, 3.849, 19.254], [9.43, 7.82, 10.759], [0.571, 8.398, 17.162], [2.544, 5.996, 12.867], [7.62, 5.716, 15.636], [2.294, 1.817, 15.213], [1.289, 8.568, 12.659], [1.161, 2.12, 14.03], [6.647, 6.946, 16.214], [7.059, 0.028, 20.348], [4.772, 0.126, 18.582], [3.387, 7.778, 17.139]]}, "structure_after_r2SCAN": {"cell_angstrom": [10.5, 10.5, 30.0], "elements": "Si O Si Si Si O O Si O O Si O O O O O Si O Si O O O O Si O Si Si O O O O Si O O O Si Si Si O O O Si Si Si Si O Si O O O O O O Si O O Si O O O O O O O O O Si O O Si O O Hf Hf O O O O Hf O Hf O O O O O O O Hf O O O O Hf Hf O O O Hf Hf O O Hf Hf O O O Hf O O O O O O O Hf Hf O Hf O O O O O O O O Hf O Hf O Hf Hf O O Hf O Hf O Hf O Hf Hf O O V O O V V O O O V Mg O O Mg O O O V O O V O O O O", "tags": "0001010000011000011101010110001101000011101101101010110000110100111010112122212111221112112122221221222122112211222122111122111212112112212211111111111111111111111111111", "positions_angstrom": [[4.517, 4.554, 6.434], [3.075, 4.313, 7.127], [4.161, 9.939, 6.451], [7.497, 9.03, 12.642], [8.043, 7.101, 6.516], [4.493, 0.427, 10.383], [4.951, 3.144, 5.777], [3.866, 0.668, 8.932], [1.1, 3.578, 8.794], [8.564, 9.489, 8.882], [5.426, 1.963, 6.794], [0.135, 9.881, 10.653], [6.485, 1.56, 16.652], [9.339, 2.092, 8.522], [1.422, 2.11, 6.686], [8.844, 5.83, 5.92], [1.598, 0.598, 7.267], [6.882, 9.77, 13.942], [5.7, 4.577, 12.724], [8.267, 9.983, 11.572], [9.036, 8.365, 6.578], [5.334, 6.115, 12.401], [6.899, 2.22, 7.36], [7.814, 4.413, 10.816], [2.257, 0.732, 8.745], [5.267, 7.295, 11.245], [9.149, 9.276, 10.381], [7.51, 6.721, 8.014], [4.508, 1.939, 8.148], [8.569, 0.456, 6.625], [7.055, 4.811, 9.518], [3.933, 9.964, 11.542], [5.689, 4.797, 7.54], [5.114, 2.194, 18.814], [2.621, 10.382, 6.231], [6.006, 6.187, 8.313], [9.541, 4.578, 6.635], [8.461, 1.982, 7.14], [6.441, 8.309, 11.68], [8.125, 5.625, 11.879], [2.424, -0.014, 11.692], [9.264, 9.726, 7.415], [2.768, 4.353, 13.401], [1.292, 6.922, 13.241], [1.624, 3.633, 7.241], [6.237, 1.776, 14.084], [0.991, 9.894, 12.015], [5.227, 0.574, 5.979], [6.484, 4.498, 14.268], [0.638, 4.596, 6.376], [5.404, 6.609, 9.837], [5.017, 7.252, 7.592], [4.668, -0.038, 12.865], [5.595, 0.236, 14.109], [9.304, 4.631, 8.269], [4.519, 5.859, 5.442], [5.155, 7.275, 5.965], [0.322, 10.137, 7.46], [4.685, 0.095, 15.433], [3.989, 8.342, 11.362], [6.736, 7.377, 5.582], [1.407, 7.121, 14.864], [4.384, 8.617, 5.544], [4.37, 9.854, 8.09], [9.296, 3.649, 10.623], [-0.009, 2.877, 14.856], [9.109, 6.844, 12.114], [8.979, 3.137, 6.119], [-0.2, 4.913, 20.714], [10.008, 3.449, 9.154], [4.263, 3.879, 12.997], [6.652, 3.684, 11.788], [3.259, 2.414, 22.944], [6.941, 8.513, 18.922], [8.502, 1.003, 22.458], [3.261, 1.041, 24.418], [1.512, 3.532, 22.642], [3.273, 9.973, 20.706], [-0.24, 2.417, 22.939], [6.77, 2.127, 20.797], [4.372, 1.185, 17.045], [8.855, 5.921, 15.533], [5.008, 1.003, 22.458], [3.257, 6.301, 24.389], [7.168, 4.01, 16.738], [-0.359, 7.451, 20.814], [5.086, 7.547, 18.796], [1.514, 8.788, 22.63], [5.062, 6.022, 20.303], [1.529, 9.813, 18.806], [6.76, 3.862, 24.462], [-0.01, 2.768, 17.807], [3.256, 3.859, 24.464], [-0.238, 7.672, 22.91], [5.008, 5.01, 24.028], [8.508, 3.529, 22.647], [5.047, 4.84, 18.505], [3.265, 9.098, 24.448], [8.512, -0.253, 24.036], [-0.174, 8.571, 19.111], [5.007, 3.529, 22.652], [-0.238, 3.862, 24.457], [6.762, 7.668, 22.914], [1.652, 5.791, 20.442], [-0.241, 6.301, 24.382], [5.005, 6.256, 22.436], [3.155, 2.025, 20.665], [8.561, 5.968, 20.363], [5.017, 8.786, 22.633], [1.512, 6.261, 22.432], [0.356, 0.468, 13.103], [2.763, 2.361, 17.512], [6.757, 1.044, 24.419], [-0.236, 9.099, 24.448], [-0.239, 1.043, 24.409], [8.428, 0.719, 20.322], [3.264, 7.669, 22.912], [6.757, 6.302, 24.39], [4.93, 0.791, 20.318], [1.497, 7.211, 19.056], [1.492, 4.112, 19.219], [6.808, 9.512, 17.17], [8.504, 6.258, 22.432], [6.766, 9.098, 24.453], [8.73, 4.333, 18.99], [8.041, 1.758, 18.627], [-0.232, -0.339, 20.616], [1.511, 5.01, 24.02], [8.966, 0.435, 16.142], [6.757, 2.415, 22.945], [-0.246, 2.195, 20.541], [3.176, 8.558, 19.07], [8.509, 5.009, 24.023], [4.668, 3.06, 15.853], [6.801, 7.369, 20.77], [5.014, -0.253, 24.037], [1.515, 1.005, 22.456], [6.764, 3.48, 18.894], [8.512, 8.786, 22.631], [1.515, -0.253, 24.034], [1.055, 5.339, 16.91], [1.61, 0.572, 20.415], [1.429, 3.342, 16.304], [3.349, 7.372, 20.76], [3.442, 4.853, 20.59], [7.844, 0.416, 17.242], [6.761, 4.836, 20.419], [8.694, 9.86, 18.725], [-0.181, 3.51, 19.303], [6.213, 2.912, 15.412], [-0.058, 6.208, 12.761], [1.757, 3.17, 12.814], [2.556, 4.369, 15.003], [1.378, 6.985, 16.585], [4.697, 6.358, 17.193], [8.498, 7.886, 13.215], [8.534, 7.276, 18.802], [3.436, 3.432, 19.164], [9.304, 7.685, 10.737], [0.173, 8.05, 17.082], [2.457, 5.856, 12.834], [7.351, 5.462, 15.656], [2.123, 1.632, 15.007], [1.251, 8.42, 12.646], [0.99, 1.951, 13.836], [6.362, 6.661, 16.272], [6.637, -0.422, 20.229], [4.331, -0.234, 18.476], [3.036, 7.461, 17.095]]}, "run_times": ["melt and quench of 2 cells with the learned potential PET-MAD, 64 runs (169 atoms): 4,422 to 5,879 s each on 4 vCPUs (AMD EPYC).", "r²SCAN relaxation, 128 runs (169 atoms): 109 to 1,428 s each on 16 vCPUs (AMD EPYC, Intel Xeon).", "HSE06 single point, 4 runs (169 atoms): 686 to 1,022 s each on 16 vCPUs (AMD EPYC)."]}